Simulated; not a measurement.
{"formula": "Ba3As2P4O16", "space_group": "C2/c", "property": "point defect", "of": {"defect": "Ge on As's site"}, "method": {"name": "HSE06 supercell at one k-point, with the atoms held where r²SCAN left them after a search in PBEsol, and corrected for its size", "program": "VASP 6.6.1, with our DFT code for the band gap and the permittivities, and pydefect 0.10.1 for the correction"}, "notes": ["Charges from +1 to −1 were calculated, in a supercell of 100 atoms whose images lie 11.2 Å apart. There, at one mean-value k-point, away from Γ, VASP relaxed ten defect structures with PBEsol, and then, with r²SCAN, the best at each charge that the defect held. A relaxation stops, often at its first step in the second functional, once it is predicted to gain under 4 meV more in the first or 8 meV in the second, and that gain is counted. One that runs out of steps may have up to 50 meV left. The size correction (after Kumagai and Oba) uses a static permittivity of 7.0 to 10.0 by axis.", "Only the nearest neighbours are listed, so longer bonds may be left out.", "The remaining notes are on the crystal's structure and ground state.", "The gap in r²SCAN is typically 20 to 30% too narrow, by our tests."], "caution": "Some of these results are doubtful; see the notes after them.", "values": {"host_band_gap_eV": 6.17, "stable_charges": [1, -1], "transition_levels": [{"charges": "+1/-1", "above_valence_band_eV": 2.5, "below_conduction_band_eV": 3.66}]}, "structure": {"cell": {"a": 20.761, "b": 8.51, "c": 8.934, "beta": 107.73}, "sites": [["Ba", "4e", 0, 0.0321, 0.25], ["Ba", "8f", 0.2125, 0.0695, 0.7742], ["As", "8f", 0.0946, 0.4818, 0.6779], ["P", "8f", 0.1185, 0.2011, 0.0099], ["P", "8f", 0.1413, 0.3057, 0.4436], ["O", "8f", 0.0657, 0.2972, 0.3834], ["O", "8f", 0.0838, 0.07, 0.072], ["O", "8f", 0.0844, 0.3641, 0.0389], ["O", "8f", 0.1027, 0.1924, 0.8319], ["O", "8f", 0.163, 0.381, 0.6169], ["O", "8f", 0.1647, 0.4337, 0.339], ["O", "8f", 0.1823, 0.1588, 0.4561], ["O", "8f", 0.1945, 0.2054, 0.0928]], "relaxed_in": "r²SCAN", "starting_structure": "a guess, made by putting other elements into another crystal's structure, and relaxing or resizing it with learned potentials"}, "ground_state": {"method": "r²SCAN", "program": "our DFT code", "energy_above_hull_meV_per_atom": 0, "magnetic_order": "none"}, "notes_on_the_results": {"notes": ["VASP then ran HSE06 on three of the defect's structures and on the perfect cell, with the atoms held. Those are the states that were stable in r²SCAN or might become so, and the hybrid hasn't tested any other charge. The valence-band top is the perfect cell's highest level, moved by r²SCAN's step from its k-point to the true top, and the gap of 6.2 eV is HSE06's by our DFT code.", "As the Fermi level rises through the gap, the defect's charge goes from +1 to −1. (+1/−1) lies 2.50 eV above the valence-band top and 3.66 eV below the conduction-band bottom. It takes more than one electron at once (negative U), and there the charge 0 lies 0.39 eV higher.", "Counting from the valence-band top, the study from r²SCAN's energies, in the same gap, has (+1/−1) at 2.46 eV.", "At a charge of −1, it has 3 O at 1.88 to 2.05 Å, where As had 3 O at 1.77 to 1.88 Å. At a charge of +1, it has 5 O at 1.79 to 2.05 Å, where As had 3 O at 1.77 to 1.88 Å, and lies 0.4 Å off the site, and one O atom has moved 1.3 Å towards the defect's site.", "HSE06 often makes so wide a gap too narrow, by a few tenths of an eV or, in the widest, by over 2 eV, so levels may lie further from one edge or both than is given, and one just inside the true gap may be missed."], "on_the_method": {"known_error": "Twenty donors' levels were 0.13 eV from measured ones on average, but the eight deeper than 0.1 eV were 0.3 off and the worst 1.2."}}, "run_times": {"this_property": ["Our DFT code, r²SCAN single point (50 atoms, 15 k-points): 16 s on 16 vCPUs (Intel Xeon).", "Our DFT code, HSE06 single point with band energies (50 atoms, 9 k-points, bands at 3 k-points): 8.6 min on 16 vCPUs (Intel Xeon).", "Our DFT code, r²SCAN single point with band energies (50 atoms, 36 k-points, bands at 4 k-points): 11 s on 16 vCPUs (AMD EPYC).", "Our DFT code, r²SCAN DFPT Γ-point phonons, permittivity and Born charges with their ground state (50 atoms, 15 k-points, further k-points of its own for the field's response): 4.7 min on 16 vCPUs (Intel Xeon).", "pydefect, finite-size charge corrections, 11 runs: 2 to 4 s each on 4 vCPUs (AMD EPYC), summing to 30 s.", "Its runs, timed or not, include those on the perfect crystal, and the semilocal search for the defect's structures."]}}